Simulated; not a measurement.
{"formula": "Sr2Ir3ZnGe4", "space_group": "P-4m2", "property": "Mössbauer parameters", "of": {"nucleus": "193Ir"}, "method": {"name": "r²SCAN", "program": "dft", "known_error": "These runs use's own PAW data, which differ from the ground state's."}, "notes": ["Spin–orbit coupling is left out, which can move the gradients at and beside Ir. In our tests it moved some heavy elements' by next to nothing, and Bi's in Bi₂Se₃ by over half."], "caution": "Some of these results are doubtful; see the notes after them.", "values": {"sites": {"Ir1": {"isomer_shift_mm_per_s": -0.17, "quadrupole_splitting_mm_per_s": -0.12, "Vzz_1e21_V_per_m2": -0.77, "asymmetry": 0, "Vzz_axis": "along c"}, "Ir2": {"isomer_shift_mm_per_s": 0.83, "quadrupole_splitting_mm_per_s": -1.38, "Vzz_1e21_V_per_m2": -8.56, "asymmetry": 0.51, "Vzz_axis": "along c (towards a neighbouring Ge)"}}, "mean_isomer_shift_mm_per_s": 0.5}, "structure": {"cell": {"a": 4.308, "c": 10.317}, "sites": [["Sr", "2g", 0, 0.5, 0.2538], ["Ir", "1a", 0, 0, 0], ["Ir", "2g", 0, 0.5, 0.6226], ["Zn", "1b", 0.5, 0.5, 0], ["Ge", "1c", 0.5, 0.5, 0.5], ["Ge", "1d", 0, 0, 0.5], ["Ge", "2g", 0, 0.5, 0.8655]], "relaxed_in": "r²SCAN", "starting_structure": "a calculated one from the Alexandria database"}, "ground_state": {"method": "r²SCAN", "program": "dft", "energy_above_hull_meV_per_atom": 106, "magnetic_order": "none"}, "notes_on_the_results": {"notes": ["The parameters are for atoms at rest. Velocities are for the γ ray of 73 keV. The splitting has the sign of eQVzz, for the ground level's tabulated quadrupole moment Q of +751 mb (Stone, IAEA, INDC(NDS)-0833, 2021). A site's number counts its element's sites in the structure's order.", "At Ir1, a coarser mesh of k-points changes the quadrupole splitting by 0.02 mm/s.", "By Löwdin's projections in the DFT code, Ir1's d orbitals hold 8.19 electrons, and dxy + dx²−y² − (dxz + dyz)/2 − dz² is −0.05, with z along the axis of Vzz; Ir2's d orbitals hold 8.14 electrons, and dxy + dx²−y² − (dxz + dyz)/2 − dz² is −0.03, with z along the axis of Vzz. These counts move charge from anions to cations, so they compare only between sites with like neighbours, and to about 0.03 electron. A positive imbalance makes Vzz more positive, but uneven p orbitals, which aren't counted, often outweigh it.", "The isomer shift is against Ir metal, from the density at the nucleus by a straight line that is fitted to the measured shifts of 7 sites. So few sites make the known error itself unsure, and five of them are complex ions, which we calculated in salts of our own choice."]}, "run_times": {"this_property": ["r²SCAN single point with electric field gradients (10 atoms, 2,048 k-points): 1.9 min on 4 vCPUs (Intel Xeon).", "r²SCAN single point with electric field gradients on a coarser k-mesh as a check (10 atoms, 968 k-points): 2.1 min on 4 vCPUs (Intel Xeon).", "r²SCAN single point (10 atoms, 486 k-points): 66 s on 4 vCPUs (Intel Xeon).", "Together these used 21 vCPU-minutes."]}}